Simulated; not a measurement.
{"property": "hyperfine couplings of a paramagnetic defect, as ESR and ENDOR would see them", "host": "crystalline InGaZnO₄, with Ga and Zn ordered in rows", "formula": "InGaZnO4", "defect": "Li on a site of Zn next to Sn on a site of Ga", "symbol": "Li_Zn–Sn_Ga", "charge": 1, "spin_S": "1/2", "method": "Every coupling is calculated by DFT, and not measured, in the plane-wave PAW program VASP 6.6.1 (a patched build), with the tensors as in Szász, Hornos, Marsman and Gali (Phys. Rev. B 88, 075202). Each is under its method's name: the screened hybrid HSE06; DD-PBE0, an unscreened hybrid with a share of 1/ε∞ = 0.247 of exact exchange (with ε∞ from r²SCAN in our DFT code); the meta-GGA r²SCAN; or the GGA PBEsol. With less exact exchange a trapped carrier tends to spread further. The cell has 168 sites, on r²SCAN's lattice from our DFT code, with the Γ point alone, a cutoff of 435 eV and the PAW files Ga_d_GW, In_d, Li_sv_GW, O, Sn_d_GW and Zn_GW. The starting structure and the spin came from an earlier search over sites, shapes and spins, in r²SCAN and HSE06 in our DFT code. HSE06 relaxed it at that spin, aiming at forces under 0.05 eV/Å. Each method was then made self-consistent at that one structure and spin, from HSE06's orbitals. The contact term includes VASP's perturbative term for the core's polarisation at O, which VASP finds with a GGA's potential in every method. It leaves out the frozen core's polarisation at Ga, In, Sn and Zn. The calculation is scalar-relativistic, with no spin–orbit coupling, and so has no g shift and no orbital term. It has no vibrations either. Nuclear spins, moments and abundances are from EasySpin's table, after Stone (IAEA INDC(NDS)-0658 and 0650). For Zn the quadrupole moment is from Stone's later table (INDC(NDS)-0833).", "lab_check": "For nuclei other than transition-metal guests' own, the method passed its check against 73 measured couplings of 45 centres: HSE06's median error in a coupling's size was 7%, with 65 within 30%. DD-PBE0's was 7%, r²SCAN's 10% and PBEsol's 19%. HSE06's median error in 16 measured quadrupole couplings' sizes was 8%, and 58 of 71 centres had the point group of their source's model. Signs weren't checked, and many of the measured values were read from abstracts or from others' tables. Another 8 measured centres have no finished calculation.", "known_error": "In tests in HSE06 on a few centres, the largest coupling of the atom with the most spin changed by up to 7% in a cell twice as large (5 centres, in SiC, AlN, Si₃N₄ and HfO₂), by up to 3% with a higher cutoff and finer grids (9 centres), and by under 1% when relaxed further (10). In the first two of those tests, weaker couplings changed by up to 11% and 6%. All of those were at the Γ point. For five more centres in smaller cells of InGaZnO₄, In₂O₃ and ZnO, three of them at a mean-value point, the higher cutoff and finer grids changed none by over 4%. In narrower gaps the spin reaches further, and the errors are larger: for Se⁺ in Si, in PBEsol, 512 sites on a mesh changed the nearest Si's coupling by about 20%, and a weaker one by over a factor of two. Each PAW file was tested on a few small radicals or free ions, against all-electron X2C in PySCF in the same functional, with the coupling's operator by our own code. Each isotope below has VASP's error in a for the worst test with s-like spin, and for the worst with pure p or d spin, whose a comes from polarisation alone, where there was such a test. Those errors are percentages of the all-electron HSE06 value, and a positive one lies on the side away from zero. With p or d spin, much of r²SCAN's and PBEsol's difference from HSE06 in a is this error in the core's treatment, so b and the atoms' spins compare the functionals more fairly. The field gradients weren't tested in that way. Quadrupole couplings of B, Zn, Ga, Ge and In may be somewhat off. Searching 61 defects again, with three times the random moves, found a lower state at 7 of their 183 stable charges (4%).", "definitions": "Couplings are for H = S·A·I, with the state's whole spin S, and include the sign of the isotope's magnetic moment. The isotropic part a is the contact term. The axial part b is half of the dipolar principal value of largest size, so an axial tensor has a + 2b along its axis and a − b across it. At g = 2, 28.0 MHz splits a line by 1 mT. Vzz is the electric field gradient's principal value of largest size, and η is |Vxx − Vyy|/|Vzz|. In the methods other than HSE06, b and Vzz are from the principal values whose axes lie nearest to HSE06's. An atom's spin is the net spin, in electrons, of all the space that is nearer to it than to any other atom, so a vacancy's is shared among its neighbours. The parts by angular momentum are those within its PAW sphere, which misses much of a diffuse orbital and can take in some of a neighbour's. Places are in Å from the defect's middle. They and the axes are in the Cartesian frame of the primitive cell below. A small v is a vacancy.", "notes": ["The quadrupole coupling of Li may be somewhat too large. "], "structure_in_HSE06": {"in_words": "One Li lies on a 5-fold site of Zn, with 5 O at 1.91 to 2.41 Å. One Sn lies on a 5-fold site of Ga, with 5 O at 1.96 to 2.08 Å. Those two atoms are 3.17 Å apart.", "atoms_as_element_x_y_z_spin": ["Li 0.03 -0.94 -1.27 0.00", "Sn -0.03 0.94 1.27 0.00", "O -0.13 -0.99 -3.18 0.03", "O 1.65 -1.89 -0.79 0.00", "O 1.65 1.93 1.10 0.00", "O -0.05 -1.03 1.13 0.01", "O -1.73 1.97 1.13 0.00", "O 0.01 1.01 -0.80 0.00", "O -0.06 0.94 3.30 0.00", "O -1.82 -1.98 -1.05 0.81"]}, "spin_on_all_atoms_by_element": {"HSE06": {"Ga": -0.02, "In": 0.0, "Li": 0.0, "O": 1.02, "Sn": 0.0, "Zn": 0.01}, "DD-PBE0": {"Ga": -0.02, "In": 0.0, "Li": 0.0, "O": 1.02, "Sn": 0.0, "Zn": 0.01}, "r²SCAN": {"Ga": -0.02, "In": -0.01, "Li": 0.0, "O": 0.99, "Sn": 0.0, "Zn": 0.04}, "PBEsol": {"Ga": -0.01, "In": 0.0, "Li": 0.0, "O": 0.94, "Sn": 0.0, "Zn": 0.07}}, "isotopes": {"¹¹⁹Sn": {"I": "1/2", "γ/2π_MHz/T": -15.966, "natural_abundance_percent": 8.59, "tests_on_radicals": {"with s-like spin": {"all_electron_a_in_HSE06_MHz": -4108, "VASP's_error_percent": {"HSE06": -2, "r²SCAN": -3, "PBEsol": 4}}, "with pure p spin": {"all_electron_a_in_HSE06_MHz": -1134, "VASP's_error_percent": {"HSE06": -9, "r²SCAN": -22, "PBEsol": 8}}, "VASP's_error_in_b_in_HSE06_percent": 0}}, "⁷Li": {"I": "3/2", "γ/2π_MHz/T": 16.548, "Q_barn": -0.04, "natural_abundance_percent": 92.41, "tests_on_radicals": {"with s-like spin": {"all_electron_a_in_HSE06_MHz": 385, "VASP's_error_percent": {"HSE06": -5, "r²SCAN": -7, "PBEsol": -4}}}}, "¹⁷O": {"I": "5/2", "γ/2π_MHz/T": -5.774, "Q_barn": -0.0256, "natural_abundance_percent": 0.038, "tests_on_radicals": {"with s-like spin": {"all_electron_a_in_HSE06_MHz": -275, "VASP's_error_percent": {"HSE06": 3, "r²SCAN": 15, "PBEsol": 6}}, "with pure p spin": {"all_electron_a_in_HSE06_MHz": -58.8, "VASP's_error_percent": {"HSE06": 5, "r²SCAN": 69, "PBEsol": 19}}, "VASP's_error_in_b_in_HSE06_percent": 2}}, "⁶⁹Ga": {"I": "3/2", "γ/2π_MHz/T": 10.248, "Q_barn": 0.171, "natural_abundance_percent": 60.108, "tests_on_radicals": {"with s-like spin": {"all_electron_a_in_HSE06_MHz": 1783, "VASP's_error_percent": {"HSE06": -1, "r²SCAN": -3, "PBEsol": 0}}, "with pure p spin": {"all_electron_a_in_HSE06_MHz": -310, "VASP's_error_percent": {"HSE06": 22, "r²SCAN": 31, "PBEsol": 5}}, "VASP's_error_in_b_in_HSE06_percent": -2}}, "¹¹⁵In": {"I": "9/2", "γ/2π_MHz/T": 9.386, "Q_barn": 0.77, "natural_abundance_percent": 95.71, "tests_on_radicals": {"with s-like spin": {"all_electron_a_in_HSE06_MHz": 3007, "VASP's_error_percent": {"HSE06": -3, "r²SCAN": 0, "PBEsol": 1}}, "with pure p spin": {"all_electron_a_in_HSE06_MHz": -489, "VASP's_error_percent": {"HSE06": -3, "r²SCAN": 2, "PBEsol": -2}}, "VASP's_error_in_b_in_HSE06_percent": 0}}, "⁶⁷Zn": {"I": "5/2", "γ/2π_MHz/T": 2.669, "Q_barn": 0.122, "natural_abundance_percent": 4.1, "tests_on_radicals": {"with s-like spin": {"all_electron_a_in_HSE06_MHz": 577, "VASP's_error_percent": {"HSE06": -2, "r²SCAN": -1, "PBEsol": 0}}, "VASP's_error_in_b_in_HSE06_percent": 3}}}, "about_the_shells": "No symmetry was imposed on the runs. The approximate point group has those of the crystal's operations that keep the nearby atoms within 0.07 Å (0.2 Å in a flexible network, if its bonds match), and the main spins and their couplings within 15%, in HSE06 or on a mesh if one was run. Spins and tensors are averaged over it, since the supercell and its k-point often have less symmetry than the defect. Where they split like nuclei by more than that, the group found is too low. A shell is the nuclei of one element that lie about as far from the defect's middle and whose principal values match within about 5% of the largest, by symmetry or by chance. Its values are their mean, and its place, neighbours and axis are those of one of them. Only the defect's own atoms, those with the most spin and the most strongly coupled are given, and none that lies nearly as close to the defect's image in the next cell. The values are for one frozen structure, whose spin can be gathered on fewer atoms than ESR finds. A real centre that hops or tunnels between like distortions shows their average, and one on another of the host's sites may differ.", "approximate_point_group": "C1", "shells": [{"nucleus": "¹¹⁹Sn", "count": 1, "role": "the defect's own", "place_Å": "-0.03 0.94 1.27", "from_the_nearest_atom_with_the_most_spin_Å": 4.14, "neighbours": "5 O at 1.96 to 2.08 Å", "spin_on_each_atom": {"HSE06": 0.0, "DD-PBE0": 0.0, "r²SCAN": 0.0, "PBEsol": 0.0}, "isotropic_a_MHz": {"HSE06": 9.61, "DD-PBE0": 9.44, "r²SCAN": 13.6, "PBEsol": 10.2}, "axial_b_MHz": {"HSE06": -0.42, "DD-PBE0": -0.42, "r²SCAN": -0.36, "PBEsol": -0.24}, "principal_values_in_HSE06_MHz": [10.1, 9.93, 8.77], "axis_of_b_in_HSE06": "0.24 0.83 0.51"}, {"nucleus": "⁷Li", "count": 1, "role": "the defect's own", "place_Å": "0.03 -0.94 -1.27", "from_the_nearest_atom_with_the_most_spin_Å": 2.14, "neighbours": "4 O at 1.91 to 2.14 Å", "spin_on_each_atom": {"HSE06": -0.004, "DD-PBE0": -0.004, "r²SCAN": -0.004, "PBEsol": -0.002}, "spin_in_its_sphere_in_HSE06": {"p": -0.001}, "isotropic_a_MHz": {"HSE06": -2.59, "DD-PBE0": -2.6, "PBEsol": -1.67}, "axial_b_MHz": {"HSE06": 2.15, "DD-PBE0": 2.16, "r²SCAN": 1.58, "PBEsol": 1.09}, "principal_values_in_HSE06_MHz": [-5.17, -4.32, 1.72], "axis_of_b_in_HSE06": "0.87 0.48 -0.07", "quadrupole_coupling_eQVzz/h_MHz": {"HSE06": -0.16, "DD-PBE0": -0.16, "r²SCAN": -0.14, "PBEsol": -0.1}}, {"nucleus": "¹⁷O", "count": 1, "role": "the one with the most spin in HSE06", "place_Å": "-1.82 -1.98 -1.05", "neighbours": "2 Ga at 1.97 to 1.98 Å and 1 Li at 2.14 Å", "spin_on_each_atom": {"HSE06": 0.814, "DD-PBE0": 0.816, "r²SCAN": 0.636, "PBEsol": 0.454}, "spin_in_its_sphere_in_HSE06": {"s": 0.012, "p": 0.663}, "isotropic_a_MHz": {"HSE06": -52.8, "DD-PBE0": -52.0, "r²SCAN": -90.6, "PBEsol": -20.3}, "core's_part_of_a_in_HSE06_MHz": 107, "axial_b_MHz": {"HSE06": -124, "DD-PBE0": -125, "r²SCAN": -98.4, "PBEsol": -67.9}, "principal_values_in_HSE06_MHz": [-301, 72.5, 70.5], "axis_of_b_in_HSE06": "-0.09 -0.05 1.00", "quadrupole_coupling_eQVzz/h_MHz": {"HSE06": -12.5, "DD-PBE0": -12.6, "r²SCAN": -8.5, "PBEsol": -4.29}, "η_in_HSE06": 0.43}, {"nucleus": "⁶⁹Ga", "count": 1, "place_Å": "-3.49 -0.93 -1.18", "from_the_nearest_atom_with_the_most_spin_Å": 1.97, "neighbours": "5 O at 1.85 to 2.12 Å", "spin_on_each_atom": {"HSE06": -0.01, "DD-PBE0": -0.01, "r²SCAN": -0.009, "PBEsol": -0.006}, "spin_in_its_sphere_in_HSE06": {"s": -0.004, "p": -0.009, "d": -0.001}, "isotropic_a_MHz": {"HSE06": -65.3, "DD-PBE0": -64.8, "r²SCAN": -63.8, "PBEsol": -48.2}, "axial_b_MHz": {"HSE06": -1.06, "DD-PBE0": -1.05, "r²SCAN": -1.23, "PBEsol": -0.69}, "principal_values_in_HSE06_MHz": [-67.4, -65.0, -63.5], "axis_of_b_in_HSE06": "0.86 -0.51 0.10", "quadrupole_coupling_eQVzz/h_MHz": {"HSE06": 22.7, "DD-PBE0": 22.8, "r²SCAN": 18.4, "PBEsol": 15.2}, "η_in_HSE06": 0.57}, {"nucleus": "⁶⁹Ga", "count": 1, "place_Å": "-1.75 -3.95 -1.17", "from_the_nearest_atom_with_the_most_spin_Å": 1.98, "neighbours": "5 O at 1.86 to 2.10 Å", "spin_on_each_atom": {"HSE06": -0.01, "DD-PBE0": -0.01, "r²SCAN": -0.01, "PBEsol": -0.006}, "spin_in_its_sphere_in_HSE06": {"s": -0.004, "p": -0.009, "d": -0.001}, "isotropic_a_MHz": {"HSE06": -64.4, "DD-PBE0": -63.8, "r²SCAN": -64.2, "PBEsol": -49.5}, "axial_b_MHz": {"HSE06": -1.06, "DD-PBE0": -1.05, "r²SCAN": -1.24, "PBEsol": -0.75}, "principal_values_in_HSE06_MHz": [-66.6, -64.2, -62.5], "axis_of_b_in_HSE06": "-0.02 1.00 0.07", "quadrupole_coupling_eQVzz/h_MHz": {"HSE06": 24.1, "DD-PBE0": 24.2, "r²SCAN": 19.7, "PBEsol": 16.4}, "η_in_HSE06": 0.49}, {"nucleus": "¹⁷O", "count": 1, "place_Å": "-3.37 -1.03 0.93", "from_the_nearest_atom_with_the_most_spin_Å": 2.69, "neighbours": "2 Ga at 1.91 to 2.12 Å and 2 Zn at 1.97 to 2.01 Å", "spin_on_each_atom": {"HSE06": 0.039, "DD-PBE0": 0.038, "r²SCAN": 0.039, "PBEsol": 0.031}, "spin_in_its_sphere_in_HSE06": {"s": 0.001, "p": 0.036}, "isotropic_a_MHz": {"HSE06": -6.67, "DD-PBE0": -6.68, "r²SCAN": -5.4, "PBEsol": -0.77}, "core's_part_of_a_in_HSE06_MHz": 5.94, "axial_b_MHz": {"HSE06": -7.34, "DD-PBE0": -7.3, "r²SCAN": -7.21, "PBEsol": -5.51}, "principal_values_in_HSE06_MHz": [-21.4, 0.71, 0.63], "axis_of_b_in_HSE06": "0.70 -0.46 -0.54", "quadrupole_coupling_eQVzz/h_MHz": {"HSE06": -2.09, "DD-PBE0": -2.09, "r²SCAN": -1.98, "PBEsol": -1.87}, "η_in_HSE06": 0.88}, {"nucleus": "¹¹⁵In", "count": 1, "place_Å": "-0.08 0.91 -4.20", "from_the_nearest_atom_with_the_most_spin_Å": 4.61, "neighbours": "6 O at 2.15 to 2.24 Å", "spin_on_each_atom": {"HSE06": 0.0, "DD-PBE0": 0.0, "r²SCAN": -0.001, "PBEsol": 0.0}, "spin_in_its_sphere_in_HSE06": {"s": -0.001, "d": 0.001}, "isotropic_a_MHz": {"HSE06": -18.4, "DD-PBE0": -17.7, "r²SCAN": -39.2, "PBEsol": -32.3}, "axial_b_MHz": {"HSE06": 0.5, "DD-PBE0": 0.5, "r²SCAN": 0.69, "PBEsol": 0.76}, "principal_values_in_HSE06_MHz": [-19.0, -18.8, -17.4], "axis_of_b_in_HSE06": "0.24 0.81 -0.53", "quadrupole_coupling_eQVzz/h_MHz": {"HSE06": 200, "DD-PBE0": 200, "r²SCAN": 189, "PBEsol": 192}, "η_in_HSE06": 0.48}, {"nucleus": "⁶⁷Zn", "count": 1, "place_Å": "-1.74 -1.96 1.51", "from_the_nearest_atom_with_the_most_spin_Å": 2.57, "neighbours": "4 O at 1.92 to 1.97 Å", "spin_on_each_atom": {"HSE06": 0.006, "DD-PBE0": 0.007, "r²SCAN": 0.017, "PBEsol": 0.022}, "spin_in_its_sphere_in_HSE06": {"s": -0.004, "p": -0.005, "d": 0.015}, "isotropic_a_MHz": {"HSE06": -14.7, "DD-PBE0": -14.6, "r²SCAN": -16.3, "PBEsol": -9.29}, "axial_b_MHz": {"HSE06": 1.64, "DD-PBE0": 1.65, "r²SCAN": 2.87, "PBEsol": 2.96}, "principal_values_in_HSE06_MHz": [-16.5, -16.3, -11.5], "axis_of_b_in_HSE06": "-0.08 -0.06 1.00", "quadrupole_coupling_eQVzz/h_MHz": {"HSE06": -6.67, "DD-PBE0": -6.69, "r²SCAN": -5.99, "PBEsol": -5.79}, "η_in_HSE06": 0.64}], "agreement_between_methods": {"about": "Each is against HSE06. The overlap is 1 − Σ|s − s′|/Σ(|s| + |s′|) over all atoms, and is 1 where their spins are the same. The counts and the mean are over the shells above that have a principal value of 5 MHz or more in HSE06, and the mean is of the changes' sizes, in the principal value whose axis lies nearest to that of HSE06's largest. DD-PBE0 has nearly HSE06's share of exact exchange in this host, so their agreement is little test.", "DD-PBE0": {"overlap_of_the_atoms'_spins": 1.0, "shells_with_the_same_sign_of_a": "8 of 8", "same_strongest_shell": true, "mean_change_in_the_largest_principal_value_percent": 1}, "r²SCAN": {"overlap_of_the_atoms'_spins": 0.83, "shells_with_the_same_sign_of_a": "7 of 7", "same_strongest_shell": true, "mean_change_in_the_largest_principal_value_percent": 26}, "PBEsol": {"overlap_of_the_atoms'_spins": 0.64, "shells_with_the_same_sign_of_a": "8 of 8", "same_strongest_shell": true, "mean_change_in_the_largest_principal_value_percent": 35}}, "host_crystal": {"space_group": "P2/m", "primitive_cell_Å": ["6.6346 0.0248 0.0275", "-1.6479 2.8543 0.0000", "1.6985 0.9806 8.6074"], "supercell_matrix": [[-2, -3, 1], [0, 3, -1], [-1, -3, -1]], "nearest_image_Å": 13.2}, "run_times": ["a rough start in PBEsol or PBEsol+U, an HSE06 relaxation, and the couplings in HSE06 and then in the three other methods, in VASP (168 atoms): 11,915 s on 32 vCPUs (AMD EPYC)."]}